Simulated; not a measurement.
{"formula": "Nb5CrRu4", "space_group": "P4/mmm", "property": "magnetic moments under pressure", "method": {"name": "r²SCAN, from cells of slightly less and more volume with the shape and atoms relaxed, at 0 K", "program": "dft", "known_error": "In our tests of r²SCAN on three strongly magnetic metals, the net moment's fall with pressure was within 12% of the measured one in two of them, but three times too small in YFe₂, and in 29 crystals whose d ln m/d ln V was 1 or more, another meta-GGA found no magnetic order in half, and typically differed by a factor of two in the rest."}, "notes": ["The remaining notes are on the crystal's structure and ground state.", "r²SCAN puts the magnetic metals Cr, Fe and Co too low in energy beside many of their compounds, so one that has been made can seem unstable, most of all where that element is among its competing phases."], "caution": "The crystal's structure or ground state is in some doubt; see the notes after the results.", "structure": {"cell": {"a": 3.097, "c": 16.285}, "sites": [["Nb", "1a", 0, 0, 0], ["Nb", "2g", 0, 0, 0.2055], ["Nb", "2g", 0, 0, 0.4081], ["Cr", "1d", 0.5, 0.5, 0.5], ["Ru", "2h", 0.5, 0.5, 0.1137], ["Ru", "2h", 0.5, 0.5, 0.3056]], "relaxed_in": "r²SCAN", "starting_structure": "a calculated one from the Alexandria database"}, "values": {"log_moment_slope_with_log_volume": -3.82, "hydrostatic_bulk_modulus_GPa": 233}, "ground_state": {"method": "r²SCAN", "program": "dft", "energy_above_hull_meV_per_atom": 66, "magnetic_order": "ferromagnetic", "kind_of_order_is_decided_in_this_method": false}, "notes_on_the_results": {"notes": ["With 2% less and more volume (steps of 0.02 in ln V), and the shape and atoms relaxed, in the same magnetic order, the pressure changes by +4.86 and −4.45 GPa, which is a bulk modulus of 233 GPa. Each 1% of volume changes a by 0.31% and c by 0.38%.", "The integral of the spin density's size, which is 0.07 μB per atom, changes by +6.83% when squeezed and by −8.44% when stretched, so d ln m/d ln V is −3.82. The net moment changes by +0.054 and −0.058 μB per formula unit.", "The remaining notes are on the crystal's structure and ground state.", "The magnetic order is undecided, since the lowest states are too close to rank with confidence. DFT often gives a metal weak moments that the real one lacks, so this one's may not be real."]}, "run_times": {"this_property": ["r²SCAN relaxation in a fixed cell, 7 runs (10 atoms, 576 k-points, spin-polarised): from 31 s (4 steps) to 64 s (5 steps) on 16 vCPUs, summing to 5.6 min."]}}